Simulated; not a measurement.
{"material": "amorphous Hf₀.₈Al₀.₂O₁.₉ on monolayer MoTe₂", "family": "amorphous insulators on monolayer channels", "design": {"channel": "MoTe2", "host": "Hf", "guest": "Al", "share": 0.2, "nitrogen": 0}, "what": "one periodic stack of amorphous Hf₀.₈Al₀.₂O₁.₉ and monolayer MoTe₂, with two interfaces", "formula": "Al10Hf40Mo12H8O99Te24", "method": "A stack is periodic, with one perfect trigonal prismatic sheet of 12 formula units between the two faces of a film of the insulator. The film was melted and quenched alone by the learned potential PET-MAD, with every mass set to 25 u, and four hydrogens on each face, which extra anions balance (two H₂O in an oxide). Restraints kept it within 21 Å, the anions apart, and each hydrogen on an anion near its face. That potential, with D3's dispersion, laid the sheet on the film and set the stack's height. Then r²SCAN+rVV10 relaxed its atoms for up to about eight steps at Γ, and r²SCAN at one other k-point lined up the sheet and the film's middle by the potentials at their atoms. The insulator's edges are medians over 6 cells of the glass alone, which PET-MAD quenched and r²SCAN relaxed. They are from PBE0 with 1/ε∞ of exact exchange, in one snapshot of PET-MAD's zero-point and 300 K vibrations. The sheet is cut from the 2H crystal, as r²SCAN+rVV10 relaxes that. Its edges are the free sheet's in HSE06, each moved as spin–orbit coupling moves r²SCAN's. The code is our DFT code, but for the crystal, the spin–orbit shifts and the glass's ε∞, which are VASP's.", "check_against_measurements": {"summary": "This method failed its check, against 20 barriers for holes by photoemission on MoS₂ and WS₂ of one or more layers. A change of insulator was 1.31 eV off (root mean square), where 0.5 was allowed and predicting no change gives 1.28. The values were 1.0 eV off, and the worst, one each of TiO₂ and ZnO, 2.5 eV. Three changes of channel on silica were 0.95 eV off, against 0.57. Six conduction edges by internal photoemission were from 0.4 eV too low to 1.4 eV too high. These figures are from before hydrogen was tethered to the anions in the melt. The channel's gap, which the barrier for electrons subtracts, is unchecked, as are the density, the permittivity and the bonds.", "properties": {}}, "caveats": ["The barriers rest on the dipoles of the film's faces, which the potential and the assumed amount of hydrogen set, and the standard errors leave that out. The potential feels no long-range field, and nothing keeps a film unpolarised. So a stack's barriers are for the film's middle, between faces whose own can differ by 2 eV. An insulator that is grown on a sheet may meet it quite differently, and its screening of the sheet's gap isn't included.", "A stack has a gap if r²SCAN gives it over 0.3 eV at its one k-point. The others are averaged in, and the mean is unsound if they are the majority.", "By our own rule, a cell is partly crystallised if its cations' strongest Bragg peak is over half a perfect crystal's. Glassy ones have 0.15 to 0.4 of it, and some lie between.", "The hybrid's gaps of these glasses can miss those of real films by about 2 eV either way. Silica's is 9.9 eV against a measured 8.9 (Afanas'ev and Stesmans, 2000).", "The quick quench leaves defects in some films, such as molecules of water, or silicon with under four anions."], "this_stack": {"electron_barrier_ev": 2.028, "hole_barrier_ev": 2.989, "r2scan_gap_at_one_k_point_ev": 1.46}, "mean_of_all_stacks": {"electron_barrier_ev": 1.802, "hole_barrier_ev": 3.215, "percent_with_a_gap": 100.0}, "partly_crystallised": false, "strongest_bragg_peak_of_the_cations": 0.179, "closest_pair_across_without_hydrogen": {"atoms": "Te–O", "angstrom": 2.93}, "hydrogens_on_no_anion": 0, "oxygens_with_two_or_more_hydrogens": 1, "quench_ps": 14.1, "structure_from_learned_potential": {"lattice_angstrom": [[12.271, 0.0, 0.0], [-6.135, 10.627, 0.0], [0.0, 0.0, 25.413]], "sites_fractional": [["Mo", 0.1844, 0.6643, 0.0714], ["Te", 0.8508, 0.3278, 0.0013], ["Te", 0.8523, 0.3302, 0.1433], ["Mo", 0.353, 0.997, 0.072], ["Te", 0.0165, 0.6623, 0.0011], ["Te", 0.0158, 0.6604, 0.1416], ["Mo", 0.1844, 0.163, 0.0725], ["Te", 0.8512, 0.8297, 0.0016], ["Te", 0.8513, 0.8288, 0.1439], ["Mo", 0.3526, 0.4967, 0.0712], ["Te", 0.0176, 0.1615, 0.0019], ["Te", 0.0183, 0.1629, 0.1438], ["Mo", 0.5204, 0.83, 0.0713], ["Te", 0.1828, 0.4962, 0.002], ["Te", 0.1857, 0.4974, 0.1408], ["Mo", 0.5185, 0.3306, 0.0728], ["Te", 0.185, 0.9961, 0.0018], ["Te", 0.185, 0.9948, 0.1418], ["Mo", 0.6854, 0.6631, 0.0725], ["Te", 0.3512, 0.3275, 0.0015], ["Te", 0.351, 0.3308, 0.1429], ["Mo", 0.8519, 0.9959, 0.073], ["Te", 0.52, 0.6635, 0.0008], ["Te", 0.5179, 0.6627, 0.1424], ["Mo", 0.6855, 0.1627, 0.0729], ["Te", 0.3521, 0.8302, 0.0014], ["Te", 0.3541, 0.8294, 0.1412], ["Mo", 0.8499, 0.4946, 0.0716], ["Te", 0.5201, 0.1647, 0.0022], ["Te", 0.5183, 0.1633, 0.1432], ["Mo", 0.0169, 0.8285, 0.0719], ["Te", 0.6839, 0.496, 0.0015], ["Te", 0.6854, 0.4966, 0.1435], ["Mo", 0.017, 0.3278, 0.0722], ["Te", 0.6874, 0.9978, 0.0018], ["Te", 0.6847, 0.9952, 0.1434], ["Hf", 0.7258, 0.1774, 0.7483], ["O", 0.9356, 0.4299, 0.3227], ["Hf", 0.2606, 0.4524, 0.8041], ["Hf", 0.6153, 0.5579, 0.7576], ["O", 0.7255, 0.1423, 0.6733], ["O", 0.8433, 0.9558, 0.6814], ["O", 0.4447, 0.5559, 0.7762], ["Hf", 0.1389, 0.5117, 0.5508], ["O", 0.7502, 0.5731, 0.6933], ["O", 0.2648, 0.2811, 0.8179], ["O", 0.1629, 0.9636, 0.4193], ["Hf", 0.0291, 0.5944, 0.374], ["O", 0.0708, 0.3051, 0.808], ["Hf", 0.0871, 0.8571, 0.6508], ["O", 0.8787, 0.6498, 0.3508], ["O", 0.9422, 0.8089, 0.7067], ["O", 0.1867, 0.4358, 0.731], ["Hf", 0.6489, 0.5607, 0.4794], ["O", 0.8825, 0.4361, 0.6643], ["Hf", 0.9247, 0.1536, 0.5283], ["O", 0.3159, 0.4763, 0.888], ["O", 0.2488, 0.2892, 0.6335], ["O", 0.0477, 0.7392, 0.8145], ["Hf", 0.5329, 0.1914, 0.584], ["O", 0.2708, 0.2102, 0.3809], ["O", 0.1331, 0.4854, 0.2528], ["Hf", 0.6379, 0.1232, 0.4429], ["Hf", 0.5004, 0.6578, 0.5921], ["O", 0.0156, 0.278, 0.6704], ["Al", 0.6175, 0.4748, 0.6532], ["O", 0.6199, 0.5981, 0.6215], ["O", 0.7439, 0.5355, 0.7929], ["O", 0.1723, 0.8992, 0.7294], ["O", 0.3013, 0.8888, 0.4949], ["O", 0.7359, 0.2983, 0.5724], ["O", 0.123, 0.7749, 0.3397], ["O", 0.5321, 0.0519, 0.7547], ["Hf", 0.509, 0.9416, 0.8175], ["O", 0.7167, 0.8756, 0.3681], ["O", 0.4241, 0.173, 0.8737], ["O", 0.1322, 0.0236, 0.8231], ["O", 0.3874, 0.153, 0.7475], ["O", 0.1089, 0.0353, 0.5134], ["Hf", 0.013, 0.0774, 0.303], ["Hf", 0.018, 0.1067, 0.6599], ["Hf", 0.5418, 0.872, 0.3801], ["O", 0.4977, 0.4504, 0.3169], ["Hf", 0.3613, 0.9724, 0.7141], ["O", 0.1097, 0.1301, 0.7298], ["O", 0.8978, 0.1355, 0.7509], ["Hf", 0.4327, 0.3829, 0.3838], ["O", 0.8467, 0.984, 0.2729], ["O", 0.7003, 0.4079, 0.3217], ["Hf", 0.1305, 0.7181, 0.487], ["O", 0.0804, 0.8303, 0.5269], ["O", 0.1336, 0.5204, 0.6334], ["Al", 0.0111, 0.3137, 0.7419], ["Al", 0.518, 0.2561, 0.7031], ["O", 0.8983, 0.9355, 0.7958], ["O", 0.6628, 0.9727, 0.4421], ["Al", 0.7206, 0.8482, 0.2986], ["O", 0.2253, 0.6977, 0.5536], ["Hf", 0.8501, 0.2807, 0.6213], ["Hf", 0.3147, 0.1526, 0.8155], ["Hf", 0.1862, 0.714, 0.7827], ["O", 0.0419, 0.2484, 0.3095], ["O", 0.5502, 0.1692, 0.5006], ["Hf", 0.6919, 0.5621, 0.3273], ["O", 0.1383, 0.0414, 0.6352], ["O", 0.2729, 0.8781, 0.645], ["O", 0.5191, 0.602, 0.5186], ["O", 0.4664, 0.399, 0.4682], ["Hf", 0.4668, 0.7192, 0.7291], ["O", 0.4995, 0.2509, 0.4073], ["O", 0.7879, 0.6755, 0.5244], ["Al", 0.7892, 0.3596, 0.3561], ["Al", 0.2238, 0.9801, 0.5035], ["Hf", 0.9888, 0.8222, 0.3822], ["Al", 0.2649, 0.5742, 0.4103], ["O", 0.8705, 0.4439, 0.4182], ["O", 0.473, 0.993, 0.3995], ["O", 0.705, 0.7053, 0.2842], ["O", 0.5249, 0.0046, 0.89], ["O", 0.5985, 0.8906, 0.6995], ["Al", 0.4818, 0.2638, 0.4822], ["O", 0.3374, 0.7719, 0.727], ["Hf", 0.234, 0.4342, 0.6541], ["O", 0.0004, 0.5375, 0.5164], ["O", 0.2318, 0.5985, 0.8173], ["Hf", 0.8365, 0.9714, 0.43], ["O", 0.4103, 0.5919, 0.6669], ["Hf", 0.3579, 0.0747, 0.3924], ["O", 0.5343, 0.0228, 0.5852], ["O", 0.4642, 0.8008, 0.5957], ["O", 0.925, 0.8404, 0.6065], ["Al", 0.0364, 0.5724, 0.6613], ["Hf", 0.7823, 0.7651, 0.6563], ["Hf", 0.0464, 0.1304, 0.7971], ["O", 0.1634, 0.0881, 0.259], ["O", 0.434, 0.2732, 0.5555], ["O", 0.325, 0.8945, 0.8046], ["O", 0.5714, 0.857, 0.2978], ["O", 0.5158, 0.4089, 0.7118], ["O", 0.5956, 0.3317, 0.6392], ["O", 0.6668, 0.3071, 0.7384], ["O", 0.3276, 0.0361, 0.3179], ["O", 0.6761, 0.8177, 0.6085], ["O", 0.46, 0.1157, 0.6626], ["O", 0.0305, 0.6876, 0.627], ["O", 0.1473, 0.5044, 0.3617], ["O", 0.8798, 0.8359, 0.442], ["O", 0.3047, 0.5034, 0.574], ["O", 0.7149, 0.2047, 0.3784], ["O", 0.6324, 0.5627, 0.4025], ["Hf", 0.8292, 0.3942, 0.4953], ["Hf", 0.3497, 0.8814, 0.5739], ["O", 0.1855, 0.6659, 0.4235], ["O", 0.3221, 0.1306, 0.4703], ["O", 0.9961, 0.0274, 0.3811], ["O", 0.2159, 0.5116, 0.4805], ["O", 0.0019, 0.6998, 0.4342], ["O", 0.3095, 0.0373, 0.5671], ["Hf", 0.8336, 0.4811, 0.7394], ["Hf", 0.2353, 0.1697, 0.5729], ["O", 0.8894, 0.349, 0.76], ["O", 0.2213, 0.2719, 0.506], ["O", 0.5524, 0.8106, 0.7975], ["Al", 0.0608, 0.3994, 0.3106], ["O", 0.987, 0.1499, 0.4545], ["O", 0.7043, 0.045, 0.8027], ["O", 0.0395, 0.1458, 0.5821], ["O", 0.0112, 0.8968, 0.3076], ["O", 0.674, 0.7344, 0.7306], ["O", 0.797, 0.0999, 0.5885], ["O", 0.4171, 0.7112, 0.3997], ["Hf", 0.3409, 0.4522, 0.4945], ["O", 0.8065, 0.2201, 0.4845], ["Hf", 0.1467, 0.1304, 0.4405], ["O", 0.9826, 0.3339, 0.5618], ["O", 0.6774, 0.4167, 0.4921], ["O", 0.1913, 0.8023, 0.2314], ["Hf", 0.0254, 0.8637, 0.778], ["Hf", 0.754, 0.9356, 0.7557], ["Hf", 0.9238, 0.849, 0.5255], ["O", 0.3355, 0.4669, 0.4138], ["Hf", 0.641, 0.9612, 0.6237], ["Hf", 0.1721, 0.9092, 0.2852], ["O", 0.8402, 0.9612, 0.5124], ["O", 0.0389, 0.6014, 0.7305], ["H", 0.2189, 0.5046, 0.2502], ["H", 0.1704, 0.7177, 0.2409], ["H", 0.5119, 0.83, 0.2695], ["H", 0.2416, 0.1664, 0.2563], ["H", 0.3292, 0.4168, 0.9084], ["H", 0.2914, 0.5203, 0.9131], ["H", 0.4676, 0.1291, 0.8848], ["H", 0.4699, 0.9574, 0.9188]]}, "structure_after_r2scan": {"lattice_angstrom": [[12.271, 0.0, 0.0], [-6.135, 10.627, 0.0], [0.0, 0.0, 25.413]], "sites_fractional": [["Mo", 0.1667, 0.6048, 0.0775], ["Te", 0.8306, 0.263, 0.0045], ["Te", 0.8342, 0.2648, 0.1502], ["Mo", 0.3407, 0.9298, 0.0782], ["Te", 0.0004, 0.5964, 0.0046], ["Te", 0.0, 0.5953, 0.1501], ["Mo", 0.1681, 0.1108, 0.0759], ["Te", 0.8344, 0.7629, 0.0045], ["Te", 0.8344, 0.764, 0.1498], ["Mo", 0.3442, 0.433, 0.0761], ["Te", 0.9995, 0.0981, 0.0037], ["Te", 0.9991, 0.098, 0.1483], ["Mo", 0.4962, 0.7582, 0.0762], ["Te", 0.1661, 0.4309, 0.0102], ["Te", 0.1676, 0.4282, 0.1436], ["Mo", 0.4929, 0.2594, 0.0778], ["Te", 0.167, 0.9317, 0.01], ["Te", 0.1655, 0.9348, 0.1422], ["Mo", 0.6687, 0.6053, 0.0773], ["Te", 0.3361, 0.2676, 0.0036], ["Te", 0.3346, 0.2683, 0.1493], ["Mo", 0.8418, 0.93, 0.0764], ["Te", 0.5047, 0.6, 0.0045], ["Te", 0.5018, 0.599, 0.1495], ["Mo", 0.6674, 0.1051, 0.078], ["Te", 0.3339, 0.7646, 0.0053], ["Te", 0.3368, 0.7622, 0.1489], ["Mo", 0.8411, 0.4304, 0.0771], ["Te", 0.4989, 0.0985, 0.0079], ["Te", 0.5002, 0.0983, 0.1503], ["Mo", 0.9921, 0.7545, 0.0769], ["Te", 0.6676, 0.4311, 0.0093], ["Te", 0.6685, 0.4321, 0.146], ["Mo", 0.9898, 0.2552, 0.0763], ["Te", 0.6688, 0.9332, 0.0089], ["Te", 0.6684, 0.9304, 0.1452], ["Hf", 0.7381, 0.2002, 0.7479], ["O", 0.9406, 0.4402, 0.3189], ["Hf", 0.2704, 0.4721, 0.8042], ["Hf", 0.6283, 0.5813, 0.7575], ["O", 0.7323, 0.1676, 0.6723], ["O", 0.8456, 0.9733, 0.6802], ["O", 0.4539, 0.577, 0.7752], ["Hf", 0.1467, 0.5278, 0.5488], ["O", 0.7629, 0.5973, 0.6932], ["O", 0.2796, 0.3072, 0.8202], ["O", 0.1524, 0.9684, 0.4186], ["Hf", 0.0346, 0.6009, 0.3706], ["O", 0.0797, 0.3264, 0.8071], ["Hf", 0.1154, 0.8936, 0.6425], ["O", 0.8702, 0.6544, 0.3479], ["O", 0.9552, 0.8342, 0.7021], ["O", 0.1985, 0.4582, 0.7304], ["Hf", 0.6491, 0.563, 0.4787], ["O", 0.8922, 0.4622, 0.6622], ["Hf", 0.9221, 0.1678, 0.5263], ["O", 0.3126, 0.4895, 0.8894], ["O", 0.2551, 0.3136, 0.6294], ["O", 0.0602, 0.7633, 0.809], ["Hf", 0.5581, 0.217, 0.5858], ["O", 0.273, 0.2144, 0.3828], ["O", 0.1443, 0.5321, 0.2538], ["Hf", 0.6317, 0.137, 0.4392], ["Hf", 0.5124, 0.6763, 0.5889], ["O", 0.0208, 0.3056, 0.6693], ["Al", 0.6308, 0.4987, 0.6536], ["O", 0.6306, 0.6185, 0.6206], ["O", 0.7559, 0.5582, 0.7923], ["O", 0.1878, 0.9327, 0.7234], ["O", 0.2954, 0.9065, 0.4953], ["O", 0.75, 0.3191, 0.5718], ["O", 0.1177, 0.7807, 0.3383], ["O", 0.5454, 0.0751, 0.7546], ["Hf", 0.5211, 0.9622, 0.8167], ["O", 0.7143, 0.8855, 0.367], ["O", 0.4299, 0.1839, 0.8746], ["O", 0.144, 0.0482, 0.8176], ["O", 0.4028, 0.1796, 0.7493], ["O", 0.0915, 0.0436, 0.5118], ["Hf", 0.0147, 0.0905, 0.2992], ["Hf", 0.0136, 0.1301, 0.6614], ["Hf", 0.5394, 0.8802, 0.3792], ["O", 0.4913, 0.4457, 0.3172], ["Hf", 0.375, 0.9941, 0.7142], ["O", 0.1195, 0.172, 0.7291], ["O", 0.9039, 0.1573, 0.7474], ["Hf", 0.4368, 0.3856, 0.3856], ["O", 0.8456, 0.9915, 0.2729], ["O", 0.7008, 0.4124, 0.3198], ["Hf", 0.1312, 0.7297, 0.4824], ["O", 0.0558, 0.8278, 0.514], ["O", 0.1407, 0.5403, 0.6311], ["Al", 0.0239, 0.3381, 0.7414], ["Al", 0.5291, 0.2793, 0.7036], ["O", 0.9086, 0.9571, 0.7919], ["O", 0.6603, 0.9878, 0.4389], ["Al", 0.717, 0.8557, 0.2977], ["O", 0.2301, 0.7131, 0.5501], ["Hf", 0.8639, 0.3042, 0.6223], ["Hf", 0.3267, 0.177, 0.8165], ["Hf", 0.1976, 0.7313, 0.7817], ["O", 0.0528, 0.2669, 0.2978], ["O", 0.5542, 0.1833, 0.5031], ["Hf", 0.6861, 0.5638, 0.3249], ["O", 0.1335, 0.0701, 0.6422], ["O", 0.2962, 0.8951, 0.6458], ["O", 0.5204, 0.6098, 0.5169], ["O", 0.4691, 0.3986, 0.4735], ["Hf", 0.4761, 0.7365, 0.7277], ["O", 0.4944, 0.2433, 0.4123], ["O", 0.7741, 0.6928, 0.5237], ["Al", 0.7943, 0.3674, 0.3529], ["Al", 0.1978, 0.9783, 0.5038], ["Hf", 0.981, 0.822, 0.3796], ["Al", 0.2684, 0.5807, 0.4095], ["O", 0.8766, 0.4475, 0.4153], ["O", 0.4668, 0.9975, 0.3996], ["O", 0.6979, 0.7103, 0.2845], ["O", 0.5284, 0.0217, 0.8885], ["O", 0.6023, 0.9095, 0.6971], ["Al", 0.4606, 0.2511, 0.4861], ["O", 0.3442, 0.7835, 0.7266], ["Hf", 0.2454, 0.4583, 0.6529], ["O", 0.0099, 0.5542, 0.514], ["O", 0.2392, 0.6166, 0.8186], ["Hf", 0.8353, 0.989, 0.4262], ["O", 0.4219, 0.6143, 0.6641], ["Hf", 0.344, 0.0711, 0.3933], ["O", 0.5346, 0.0399, 0.5867], ["O", 0.4739, 0.8186, 0.5888], ["O", 0.9356, 0.8625, 0.6024], ["Al", 0.0473, 0.5978, 0.659], ["Hf", 0.7977, 0.7871, 0.6542], ["Hf", 0.054, 0.1512, 0.7968], ["O", 0.1635, 0.0907, 0.2565], ["O", 0.4225, 0.254, 0.5593], ["O", 0.3367, 0.9151, 0.8002], ["O", 0.5665, 0.8619, 0.2971], ["O", 0.5283, 0.4326, 0.7116], ["O", 0.6106, 0.3569, 0.6394], ["O", 0.6796, 0.3308, 0.7378], ["O", 0.3218, 0.0363, 0.3188], ["O", 0.6844, 0.8368, 0.6069], ["O", 0.4689, 0.1395, 0.6629], ["O", 0.0464, 0.7169, 0.6256], ["O", 0.1509, 0.5073, 0.361], ["O", 0.8793, 0.8535, 0.4381], ["O", 0.3117, 0.5225, 0.5723], ["O", 0.7167, 0.2124, 0.3752], ["O", 0.6281, 0.5574, 0.4014], ["Hf", 0.8426, 0.4064, 0.4932], ["Hf", 0.3527, 0.892, 0.5719], ["O", 0.1906, 0.6762, 0.4204], ["O", 0.3062, 0.128, 0.4739], ["O", 0.9961, 0.0535, 0.3778], ["O", 0.2195, 0.521, 0.4786], ["O", 0.9982, 0.6975, 0.4291], ["O", 0.2403, 0.002, 0.5746], ["Hf", 0.8463, 0.5043, 0.7386], ["Hf", 0.2222, 0.1756, 0.5747], ["O", 0.9021, 0.3734, 0.7591], ["O", 0.2222, 0.2818, 0.5066], ["O", 0.5651, 0.8325, 0.7955], ["Al", 0.0706, 0.417, 0.3048], ["O", 0.9888, 0.1684, 0.4537], ["O", 0.7154, 0.0652, 0.8021], ["O", 0.0371, 0.1633, 0.5827], ["O", 0.0107, 0.9077, 0.3081], ["O", 0.6824, 0.7552, 0.7288], ["O", 0.8033, 0.1185, 0.5901], ["O", 0.4204, 0.7186, 0.4011], ["Hf", 0.344, 0.4612, 0.4948], ["O", 0.8012, 0.2249, 0.4833], ["Hf", 0.1408, 0.1405, 0.4396], ["O", 0.9853, 0.3516, 0.5578], ["O", 0.7035, 0.4417, 0.4934], ["O", 0.1842, 0.7978, 0.2332], ["Hf", 0.0389, 0.8875, 0.7719], ["Hf", 0.7604, 0.9532, 0.7546], ["Hf", 0.9118, 0.8629, 0.5225], ["O", 0.3427, 0.4732, 0.4145], ["Hf", 0.6457, 0.9773, 0.622], ["Hf", 0.1684, 0.9153, 0.2825], ["O", 0.831, 0.9772, 0.5085], ["O", 0.0525, 0.6221, 0.7284], ["H", 0.23, 0.5549, 0.2468], ["H", 0.1679, 0.7145, 0.2435], ["H", 0.5018, 0.8208, 0.2708], ["H", 0.242, 0.1679, 0.2505], ["H", 0.3104, 0.4194, 0.908], ["H", 0.2884, 0.5334, 0.9144], ["H", 0.4672, 0.1358, 0.8884], ["H", 0.5736, 0.0276, 0.9204]]}, "definitions": "The barrier for holes is the channel's valence edge less the insulator's, and that for electrons is the insulator's conduction edge less the channel's. By our own rule, the glass's valence edge passes over one filled level for every 20 anions, which in oxides usually puts it 0.2 to 0.7 eV under the highest, and with nitrogen can put it further. Its conduction edge passes over up to as many empty levels that are spread over fewer than ten atoms.", "run_times": ["r²SCAN and HSE06 on the channel in our DFT code, 2 runs (3 to 12 atoms): 17 to 235 s each on 16 vCPUs (AMD EPYC, Intel Xeon).", "melt, quench and vibrations of the glass with PET-MAD, 6 runs (116 atoms): 1,861 to 2,797 s each on 4 vCPUs (AMD EPYC).", "r²SCAN relaxation of the glass in our DFT code, 6 runs (116 atoms): 190 to 754 s each on 16 vCPUs (AMD EPYC, Intel Xeon).", "levels of the glass in our DFT code, once with HSE06 and twice with dielectric-dependent PBE0, 6 runs (116 atoms): 586 to 992 s each on 16 vCPUs (AMD EPYC, Intel Xeon).", "melt and quench of the film with PET-MAD, 16 runs (157 atoms): 2,080 to 4,168 s each on 4 vCPUs (AMD EPYC).", "relaxation of the sheet on the film with PET-MAD and D3, 16 runs (193 atoms): 593 to 836 s each on 4 vCPUs (AMD EPYC).", "r²SCAN+rVV10 relaxation of the stack in our DFT code, 16 runs (193 atoms): 154 to 281 s each on 16 vCPUs (AMD EPYC, Intel Xeon)."]}